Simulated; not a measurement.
{"formula": "TlCeNiSe3", "space_group": "P2_1/m", "property": "Bader charges", "method": {"name": "r²SCAN+rVV10, with Bader's analysis of the density", "program": "our DFT code", "known_error": "In our tests on over 100 crystals, our DFT code's and VASP's mean charges of an element differed by 0.01 e in the median, and by about 0.3 e at most, in perchlorates, where our DFT code's match a calculation with all the electrons."}, "notes": ["Sites are numbered by element in the order of the structure's list, and are given only where an element's atoms differ by 0.05 e or more.", "A Bader charge is not an oxidation state: in a salt it's usually smaller, and in an alloy it also counts how the atoms share the space.", "Our own script averages the atoms' charges, and gives any maximum of the density on a bond between two like atoms of a non-metal or metalloid to those atoms.", "Electrons between the atoms, as in an electride, count as an atom's unless the density has a maximum there.", "The values leave out spin–orbit coupling.", "The remaining notes are on the crystal's structure and ground state.", "r²SCAN leaves the 4f electron of trivalent Ce at the Fermi level, which can make an insulator a metal. A partly filled 4f shell has several states in r²SCAN, and a calculation can end in one that is up to 0.1 eV per atom above the lowest.", "Without a U, r²SCAN+rVV10 can turn an insulating sulfide or selenide with moments into a metal, as r²SCAN did GaV₄S₈ in our tests, though most such metals had no gap in HSE06 either.", "r²SCAN+rVV10 can give a metal moments that are too large, or that the real one lacks, and can choose the wrong order."], "caution": "The crystal's structure or ground state is in some doubt; see the notes after the results.", "values": {"mean_charges_e": {"Tl": 0.61, "Ce": 1.81, "Ni": 0.47, "Se": -0.96}, "charges_of_unlike_sites_e": {"Se1": -0.98, "Se2": -1.1, "Se3": -0.8}, "mean_basin_volumes_Å3": {"Tl": 30.1, "Ce": 20.2, "Ni": 13.6, "Se": 32.8}}, "structure": {"cell": {"a": 9.112, "b": 4.119, "c": 9.228, "beta": 105.29}, "sites": [["Tl", "2e", 0.1894, 0.25, 0.2206], ["Ce", "2e", 0.6743, 0.25, 0.1627], ["Ni", "2e", 0.0806, 0.25, 0.585], ["Se", "2e", 0.1089, 0.25, 0.8538], ["Se", "2e", 0.5511, 0.25, 0.8346], ["Se", "2e", 0.8116, 0.25, 0.4838]], "relaxed_in": "r²SCAN+rVV10", "starting_structure": "a calculated one from the Alexandria database"}, "ground_state": {"method": "r²SCAN+rVV10", "program": "our DFT code", "energy_above_hull_meV_per_atom": 86, "magnetic_order": "antiferromagnetic", "kind_of_order_is_decided_in_this_method": false}, "notes_on_the_results": {"notes": ["The basins leave out 3% of the cell, where the density is under 0.001 electrons per bohr³.", "The remaining notes are on the crystal's structure and ground state.", "The magnetic order is undecided, since the lowest states are too close to rank with confidence.", "The ground state leaves out spin–orbit coupling, which would change its few states at the Fermi level.", "A further run with spin–orbit coupling ended with markedly other moments than the ground state's, which may or may not be the coupling's doing."]}, "run_times": {"this_property": ["Our DFT code, r²SCAN+rVV10 single point with Bader charges, with its SCF unconverged (24 atoms, 144 k-points, spin-polarised): 14 min on 16 vCPUs (Intel Xeon).", "Our DFT code, r²SCAN+rVV10 single point with Bader charges (24 atoms, 144 k-points, spin-polarised): 27 min on 32 vCPUs (Intel Xeon).", "Together these used 18 vCPU-hours."]}}